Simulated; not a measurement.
{"formula": "GeI2", "space_group": "P-3m1", "property": "the gap and the moments in a hybrid functional", "method": {"name": "a hybrid functional, starting from the crystal as relaxed in r²SCAN+rVV10", "program": "dft", "settings": {"hybrid": "PBE0"}, "run_in": "PBE0", "as_run": ["The DFT code calculated the crystal as relaxed in r²SCAN+rVV10, with no atom moved, in PBE0, which has 25% exact exchange at every range, with the rest of exchange and correlation from PBE."], "in_general": "Bands and any moments are made self-consistent in the hybrid from the ground state's magnetic order, with atoms held and without spin–orbit coupling. The less a crystal screens, the more exact exchange it needs. In our tests against 125 nonmagnetic solids' measured gaps, HSE06 was mostly nearer where PBE0 gave under 5 eV, which averaged 0.5 too wide. PBE0 was nearer above. Beyond 6.5 eV both fell short. The DFT code gives the levels and the moments, and our own scripts find the band edges among them.", "caveats": ["Spin–orbit coupling, which is left out, may narrow this gap. In our tests on 207 iodides, pooled over methods from PBE and r²SCAN to hybrids and G₀W₀, it took 0.2 eV off the gap in the median, and up to 0.5."]}, "notes": ["The DFT code calculated the crystal as relaxed in r²SCAN+rVV10, with no atom moved, in PBE0, which has 25% exact exchange at every range, with the rest of exchange and correlation from PBE."], "structure": {"cell": {"a": 4.223, "c": 6.895}, "sites": [["Ge", "1a", 0, 0, 0], ["I", "2d", "1/3", "2/3", 0.2534]], "relaxed_in": "r²SCAN+rVV10", "starting_structure": "a calculated one from the Materials Cloud three-dimensional crystals database, as copied in the data set Massive Atomic Diversity"}, "values": {"band_gap_by_PBE0_in_eV": 3.22}, "notes_on_the_results": {"notes": ["Band gap (PBE0): 3.22 eV, indirect, from a point near k = (0.1, 0, 0.42) to A. At their nearest, the two edges' k-points lie 0.19 Å⁻¹ apart. The least direct gap is 3.25 eV, at A. Spin–orbit coupling, which is left out, may narrow this gap. In our tests on 207 iodides, pooled over methods from PBE and r²SCAN to hybrids and G₀W₀, it took 0.2 eV off the gap in the median, and up to 0.5. r²SCAN+rVV10's own gap is 2.19 eV, and its least direct gap is 2.21 eV. Here k is in the reciprocal axes of the conventional cell."]}, "run_times": {"this_calculation": ["PBE0 single point with band energies (3 atoms, 144 k-points, bands at 3 k-points): 11 s on 16 vCPUs (AMD EPYC)."]}}